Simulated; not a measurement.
{"formula": "Mg6GeO8", "space_group": "Fm-3m", "property": "Raman spectrum", "method": {"name": "harmonic modes at Γ, from force constants, Born charges and Raman tensors by perturbation theory in r²SCAN, with Placzek's formula for a powder's areas at 532 nm and 300 K, off resonance", "program": "The DFT code, with our own scripts for the modes, their symmetries and their areas", "known_error": "In our tests on 40 insulators, half of 110 measured Raman lines were met within 1.4%, and nine in ten within 7%; the line of largest area was the one that is measured strongest in 8 of 10 crystals (whose spectra we took from memory), and no efficiency was set against a measured one."}, "notes": ["Strongest means of largest area. Widths aren't calculated, and a narrow line may stand taller.", "Only a few kinds of bond are examined in naming a mode's motion, so it may also stretch others.", "The remaining notes are on the crystal's structure and ground state.", "The gap in r²SCAN is typically 20 to 30% too narrow, by our tests."], "structure": {"cell": {"a": 8.386}, "sites": [["Mg", "24d", 0, 0.25, 0.25], ["Ge", "4a", 0, 0, 0], ["O", "8c", 0.25, 0.25, 0.25], ["O", "24e", 0.2274, 0, 0]], "relaxed_in": "r²SCAN", "starting_structure": "a calculated one from the Alexandria database"}, "values": {"lines_allowed_by_symmetry": 4, "strongest_line_cm-1": 630, "strongest_line_percent_of_area": 81, "strongest_line_efficiency_1e-9_per_cm_per_sr": 49, "total_efficiency_1e-9_per_cm_per_sr": 60, "lines": [{"frequency_cm-1": 390, "symmetry": "T2g", "area_percent_of_strongest": 8, "kinetic_energy_and_motion": "O 100%"}, {"frequency_cm-1": 438, "symmetry": "Eg", "area_percent_of_strongest": 14, "kinetic_energy_and_motion": "O 100%; stretches Ge–O"}, {"frequency_cm-1": 596, "symmetry": "T2g", "area_percent_of_strongest": "<1", "kinetic_energy_and_motion": "O 100%"}, {"frequency_cm-1": 630, "symmetry": "A1g", "area_percent_of_strongest": 100, "kinetic_energy_and_motion": "O 100%; stretches Ge–O"}], "optical_modes_by_where_symmetry_allows_them": {"Raman": "A1g + Eg + 2T2g", "infrared": "6T1u", "neither Raman nor infrared": "A2u + Eu + T1g + 3T2u"}, "mean_electronic_permittivity": 2.99}, "ground_state": {"method": "r²SCAN", "program": "dft", "energy_above_hull_meV_per_atom": 11, "magnetic_order": "none"}, "notes_on_the_results": {"notes": ["In the vibration at 630 cm⁻¹, with the largest move of an atom taken as 0.1 Å, the first-order changes of length include +0.10 Å for Ge–O (1.91 Å long).", "For the three strongest lines, the sites with at least 15% of the kinetic energy are: O2 (100%) in the A1g line at 630 cm⁻¹; O2 (100%) in the Eg line at 438 cm⁻¹; O1 (72%) and O2 (28%) in the T2g line at 390 cm⁻¹. An element's sites are numbered in the structure's order.", "A separate calculation of its harmonic spectrum, by frozen waves, found no imaginary mode at its own wavevectors."]}, "run_times": {"this_property": ["r²SCAN DFPT Γ-point phonons, permittivity and Born charges with their ground state (15 atoms, 4×4×4 k-mesh, further k-points of its own for the field's response): 16 s on 16 vCPUs (AMD EPYC).", "r²SCAN DFPT Raman tensors and χ⁽²⁾ with their ground state (15 atoms, 3×3×3 k-mesh, 4×4×4 k-mesh for the density and further k-points of its own for the field's response): 13 s on 16 vCPUs (AMD EPYC).", "Together these used 7.7 vCPU-minutes."]}}